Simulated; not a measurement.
{"formula": "Na2MgNpS4", "space_group": "P2/m", "property": "relaxed structure and formation energy", "method": {"name": "r²SCAN", "program": "dft", "known_error": "On compounds of Pa to Cm in our tests, with or without rVV10, it missed over 50 measured formation enthalpies by 0.07 to 0.08 eV per atom and 147 volumes by 2.2% on average."}, "notes": ["A learned potential took the relaxation's first steps, and DFT finished it. No distortion of lower symmetry was looked for, except any that an order of spins or orbitals brings, so the crystal may be unstable against one.", "The values with spin–orbit coupling rest on a further run, with no atom moved and the spins started along c. All the others leave it out. With Pa to Cm we haven't tested the coupling's effect on the formation energy against measurement, and it can differ much between functionals and between programs.", "The hull is built from a list of measured and predicted phases of these elements, in the same method. Most of those were relaxed by a learned potential and then loosely by DFT, which in a few left the potential's cell as it was.", "In our tests the cohesive energies of Th to Cm missed by up to 1 eV per atom.", "A label such as Na1 counts that element's sites, in the structure's order.", "The formation energy is relative to bcc Na, hcp Mg, α-Np and orthorhombic S₈.", "Our list of phases has no other structure of this formula, so none was compared.", "A partly filled 5f shell has several states in r²SCAN, and a calculation can end in one that is up to 0.1 eV per atom above the lowest, with another gap and another ranking of the magnetic orders.", "The moments on neptunium are the spins alone, without the orbital moment, which opposes the spin and is usually as large or larger. The real moments on neptunium, and their order, may be quite different, or they may vanish.", "Neptunium has no stable isotope, so this crystal is radioactive.", "With spin–orbit coupling a gap in r²SCAN is usually too narrow, so it needn't be nearer the real one than the gap without.", "r²SCAN can choose the wrong magnetic order, or give one to a crystal that really has none."], "values": {"formation_energy_eV_per_atom": -1.709, "energy_above_hull_meV_per_atom": 20, "cohesive_energy_eV_per_atom": 4.21, "band_gap_eV": 1.37, "gap_is_direct": false, "least_direct_gap_eV": 1.44, "density_g_per_cm3": 4.18, "volume_Å3_per_atom": 21.61, "magnetic_order": "antiferromagnetic", "kind_of_order_is_decided_in_this_method": true, "net_moment_μB_per_formula_unit": 0.0, "formation_energy_with_spin_orbit_eV_per_atom": -1.706, "band_gap_with_spin_orbit_eV": 1.26, "dimensions_of_bonding": 3, "is_polar": false, "nearest_neighbours_Å": {"Mg–S": 2.65, "Np–S": 2.65, "Na–S": 2.87}, "neighbours": {"Na1": "6 S at 2.88 Å [NaS₆ octahedron, angles 83 to 97°]", "Na2": "6 S (2 at 2.87 and 4 at 2.93 Å) [NaS₆ octahedron, angles 84 to 96°]", "Mg": "6 S (2 at 2.65 and 4 at 2.68 Å) [MgS₆ octahedron, angles 85 to 95°]", "Np": "6 S (2 at 2.65 and 4 at 2.73 Å) [NpS₆ octahedron]", "S1": "1 Np at 2.65 Å, 2 Mg at 2.68 Å and 3 Na (1 at 2.88 and 2 at 2.93 Å)", "S2": "1 Mg at 2.65 Å, 2 Np at 2.73 Å and 3 Na (1 at 2.87 and 2 at 2.88 Å)"}, "shortest_distances_of_other_pairs_Å": {"Na–Na": 3.86, "Mg–Np": 3.86, "Mg–Mg": 3.94, "Np–Np": 3.94, "Na–Mg": 3.97, "Na–Np": 3.97}, "lowest_mixture_of_other_formulas": [{"formula": "Na2NpS3", "space_group": "C2/m", "share_of_atoms": 0.75, "formation_energy_eV_per_atom": -1.746, "structure_is_by_analogy": true}, {"formula": "MgS", "space_group": "Fm-3m", "share_of_atoms": 0.25, "formation_energy_eV_per_atom": -1.677, "structure_is_from": "the Materials Project"}], "energy_above_that_mixture_meV_per_atom": 20}, "structure": {"cell": {"a": 6.638, "b": 3.944, "c": 6.967, "beta": 108.55}, "sites": [["Na", "1a", 0, 0, 0], ["Na", "1e", 0.5, 0.5, 0], ["Mg", "1f", 0, 0.5, 0.5], ["Np", "1g", 0.5, 0, 0.5], ["S", "2m", 0.2375, 0, 0.7184], ["S", "2n", 0.2532, 0.5, 0.2722]], "relaxed_in": "r²SCAN", "before_relaxation": {"source": "a calculated one from the Alexandria database", "space_group": "P2/m", "cell": {"a": 6.644, "b": 3.935, "c": 7.017, "beta": 108.64}, "sites": [["Na", "1a", 0, 0, 0], ["Na", "1e", 0.5, 0.5, 0], ["Mg", "1f", 0, 0.5, 0.5], ["Np", "1g", 0.5, 0, 0.5], ["S", "2m", 0.2371, 0, 0.7163], ["S", "2n", 0.2575, 0.5, 0.2751]]}}, "notes_on_the_results": {"notes": ["Through its 6 S, Na1 shares edges with 6 Na, 4 Mg and 2 Np, and corners with 6 Np. Through its 6 S, Na2 shares edges with 6 Na, 2 Mg and 4 Np, and corners with 6 Mg. Through its 6 S, Mg shares edges with 6 Na, 2 Mg and 4 Np, and corners with 6 Na. Through its 6 S, Np shares edges with 6 Na, 4 Mg and 2 Np, and corners with 6 Na.", "Its gap is called direct or indirect in the zone of the magnetic cell, which is twice as large as the crystal's primitive cell and folds its bands. r²SCAN puts the filled 5f levels of neptunium too high and the empty ones too low, so the real gap may be much wider than r²SCAN's."]}, "run_times": {"relaxation_and_ground_state": ["The learned potential PET-OMat, first guess at the structure, which DFT may not use (8 atoms): 10 s on 4 vCPUs (AMD EPYC).", "r²SCAN single point, 12 runs: from 12 s (8 atoms, 80 k-points, light settings) to 1.9 min (16 atoms, 40 k-points, spin-polarised, light settings) on 4 vCPUs (Intel Xeon), summing to 14 min.", "r²SCAN single point, 4 runs (spin-polarised): from 20 s (8 atoms, 240 k-points) to 28 s (16 atoms, 48 k-points, light settings) on 16 vCPUs, summing to 93 s.", "r²SCAN relaxation, 2 runs (spin-polarised): 29 s (16 atoms, 30 k-points, 5 steps) and 65 s (8 atoms, 120 k-points, 6 steps) on 16 vCPUs.", "r²SCAN single point with band energies, 2 runs (16 atoms, 135 k-points, spin-polarised): 25 s (bands at 93 k-points) and 87 s (bands at 63 k-points) on 16 vCPUs.", "r²SCAN single point with band energies (16 atoms, 24 k-points, bands at 10 k-points, spin-polarised): 83 s on 4 vCPUs (Intel Xeon).", "r²SCAN+SOC single point with band energies, 2 runs (16 atoms, 24 k-points): 54 s (bands at 10 k-points) and 3.4 min (with a search for the band edges over many further k-points) on 16 vCPUs (AMD EPYC).", "Together these used 3.5 vCPU-hours."]}}